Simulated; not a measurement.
{"material": "amorphous SiO₂/largely crystalline HfO₂ with an oxide layer of 75% Mg and 25% W", "family": "dipole layers between amorphous silica and largely crystalline hafnia", "design": {"dopant": "Mg", "codopant": "W", "share": 25}, "added_cations_1e14_per_cm2": {"Mg": 5.44, "W": 1.81}, "method": "Learned potentials made this structure. NEP89 quenched the two films, and PET-MAD relaxed them, and then, with every mass set to 25 u, melted the middle of the stack at 5000 K, held it at 3200 K for 4.5 ps, cooled it to 1400 K in 9 ps and then to 100 K, and relaxed it. r²SCAN at 500 eV (PAW, Γ point, dipole correction) then relaxed it for up to 12 steps, towards 0.12 eV/Å. Atoms tagged 0 stayed where the potentials put them, and those tagged 2 moved as one body. The undoped stacks' and crystalline oxides' values were calculated beforehand in the DFT code, with the same PAW files. A threshold shift is the vacuum step of a blank, which is the same stack with a layer of HfO₂, less this stack's.", "check_against_measurements": "This method missed its check: for six elements, differences between mean shifts were 0.32 V off, where 0.25 was allowed and predicting no change gives 0.44. That supports a large change's direction, and not its size. The other quantities are unchecked. No measured shift was compared for W.", "limits": "There is no silicon channel, gate metal or fixed charge, and the layer was put at the interface by hand. The potentials have no explicit long-range electrostatics. PET-MAD's energies favour large dipoles more than r²SCAN's do, so it probably exaggerates differences between layers. The slab's free faces can set its gap. The melt's height is fixed by an assumed volume for each oxide, which the added thickness mostly repeats.", "note": "This is one small glass. Its step scatters from glass to glass by 0.6 to 1.2 V, depending on the layer, so only the mean of many is a prediction. A state's shares are as the DFT code divides it among the atoms, and another division would give other shares.", "zero_of_the_shifts": "The blank only adds HfO₂ to HfO₂, which should shift nothing, yet its vacuum step lies 0.26 ± 0.05 V from that of the stack with no layer, for an unknown cause. So the zero of these shifts is unsure by about that much, and those from the blank were mostly more negative than the measured ones. This layer's mean shift is negative from the blank and positive from the stack with no layer, so the calculation doesn't show which way it moves a threshold.", "threshold_shift_of_all_cells_V": {"mean": -0.252, "standard_error": 0.067, "cells": 127, "mean_from_the_stack_with_no_layer": 0.016}, "r2SCAN": {"vacuum_step_hafnia_less_silica_eV": -0.639, "slab_gap_eV": 2.43, "highest_filled_state_shares": {"O": 0.94, "Si": 0.04, "Hf": 0.0, "Mg": 0.01, "W": 0.0}, "lowest_empty_state_shares": {"O": 0.38, "Si": 0.01, "Hf": 0.02, "Mg": 0.01, "W": 0.58}, "threshold_shift_V": 0.185, "largest_force_left_eV_per_angstrom": 0.068, "dopants": {"Mg": {"effective_coordination_number": 4.47, "oxygen_bond_angstrom": 2.033, "share_of_its_oxygens_on_Si": 0.52, "share_of_its_oxygens_on_Hf": 0.36}, "W": {"effective_coordination_number": 4.47, "oxygen_bond_angstrom": 1.836, "share_of_its_oxygens_on_Si": 0.3, "share_of_its_oxygens_on_Hf": 0.3}}, "Si_O_Si_bridges": 41, "oxygens_on_one_Si": 14, "O_O_bonds": 0}, "structure_from_the_learned_potentials": {"cell_angstrom": [10.5, 10.5, 29.0], "elements": "O O Si Si Si O O O Si O O Si O O Si O Si O Si Si O O O O O Si O Si O O O O Si O Si Si O O Si O O O O Si O O O O O O Si O O Si O O O O O O Si O Si O Si Si O O O Si Si O O O O O O O Hf O O Hf O Hf O Hf Hf O Hf O Hf Hf O O Hf O O O Hf O O O O O O Hf O O Hf O O Hf O O Hf O Hf O Hf O Hf Hf Hf O Hf O Hf O O O Hf O O O O O O O O O Hf O O Hf O O O Mg Mg O W O O Mg O Mg O O Mg O O Mg O W", "tags": "11100011100110011011101000011110000000100010011110101111001111101011100022111121112122111221121122212221122111211111211112212211121212112211111211111111111111111111", "positions_angstrom": [[10.336, 9.733, 14.148], [9.342, 0.738, 10.655], [0.412, 6.141, 11.013], [5.177, 0.056, 6.921], [10.236, 8.836, 7.306], [8.065, 0.122, 8.62], [5.656, 9.753, 11.127], [3.962, 0.92, 10.415], [8.862, 9.198, 14.849], [1.141, 4.42, 7.7], [4.697, 5.555, 5.74], [0.605, 4.447, 13.398], [9.15, 8.618, 16.379], [2.021, 5.082, 5.335], [1.091, 3.98, 6.134], [1.368, 6.995, 11.943], [1.486, 9.742, 14.262], [6.965, 6.523, 6.883], [9.024, 9.939, 9.721], [4.58, 4.306, 9.339], [0.89, 6.147, 9.469], [5.476, 10.496, 8.484], [7.857, 6.788, 9.218], [4.266, 1.364, 6.521], [8.49, 2.088, 6.891], [3.159, 6.142, 5.866], [2.283, 10.496, 5.55], [5.519, 0.408, 10.05], [0.482, 4.668, 11.753], [3.83, 2.815, 13.771], [3.189, 5.104, 9.581], [9.384, 10.019, 6.51], [2.674, 8.983, 6.064], [4.204, 9.258, 6.641], [2.622, 1.268, 6.534], [8.585, 3.684, 6.547], [8.774, 4.814, 7.727], [2.877, 6.382, 7.453], [2.853, 1.741, 9.461], [6.706, 0.15, 6.314], [2.934, 7.616, 5.182], [1.292, 8.655, 6.895], [1.669, 2.251, 10.344], [8.154, 0.487, 7.042], [1.854, 2.555, 5.955], [8.257, 8.866, 10.712], [3.997, 2.844, 8.967], [2.062, 4.901, 17.053], [5.351, 4.774, 10.699], [9.471, 7.399, 7.114], [7.985, 1.443, 11.426], [7.084, 4.106, 5.956], [6.677, 6.882, 11.619], [2.341, 2.147, 13.986], [8.751, 2.702, 12.079], [2.906, 9.05, 11.218], [10.009, 3.853, 5.701], [5.543, 4.683, 8.104], [2.258, 0.566, 13.489], [9.378, 6.568, 11.26], [8.023, 7.238, 10.736], [5.457, 4.97, 13.215], [2.714, 7.846, 12.178], [2.164, 1.002, 8.093], [5.342, 5.91, 11.872], [2.068, 5.464, 8.516], [1.102, 2.871, 13.183], [6.688, 1.558, 10.408], [7.619, 0.539, 12.682], [8.352, 6.4, 7.746], [6.032, 5.204, 6.63], [10.206, 9.215, 8.887], [9.416, 3.278, 22.174], [1.91, 10.139, 21.555], [5.726, 9.22, 19.08], [9.472, 1.595, 20.012], [4.033, 6.818, 12.159], [2.67, 4.983, 19.805], [3.352, 8.539, 22.003], [3.796, 6.664, 15.533], [7.013, 0.924, 17.849], [0.575, 8.788, 17.199], [9.994, 8.623, 23.818], [6.026, 3.731, 20.962], [1.941, 1.544, 23.48], [3.122, 1.503, 21.817], [7.675, 9.215, 18.158], [5.043, 5.637, 20.986], [2.252, 1.278, 17.137], [4.17, 3.321, 21.97], [8.727, 1.36, 21.969], [0.362, 0.035, 19.852], [0.504, 2.342, 17.931], [6.851, 4.695, 22.714], [6.013, 10.271, 20.901], [9.482, 5.784, 16.866], [9.807, 6.973, 21.932], [7.253, 7.686, 23.745], [5.978, 6.559, 22.793], [5.182, 9.972, 13.858], [9.921, 10.114, 21.678], [1.545, 3.495, 21.68], [2.022, 8.591, 23.633], [6.846, 1.903, 21.213], [1.684, 10.231, 18.298], [0.667, 6.865, 23.393], [1.764, 6.755, 21.695], [4.592, 1.081, 20.045], [5.6, 7.244, 19.653], [3.365, 7.831, 20.089], [1.933, 4.97, 23.703], [8.596, 4.464, 15.769], [0.036, 5.211, 19.606], [8.008, 8.322, 13.852], [8.978, 1.869, 17.768], [2.384, 8.52, 13.682], [8.76, 5.183, 21.934], [4.914, 6.304, 18.09], [5.16, 1.785, 18.355], [7.933, 9.423, 20.118], [1.652, 6.871, 19.553], [3.064, 5.116, 21.994], [0.552, 3.327, 23.374], [3.112, 2.694, 18.322], [8.423, 8.482, 22.34], [9.936, 1.362, 23.662], [5.892, 10.44, 15.56], [7.839, 4.507, 20.255], [4.334, 0.869, 16.699], [7.42, 10.276, 22.338], [1.366, 3.412, 19.491], [9.957, 5.153, 23.715], [9.585, 10.374, 18.052], [5.437, 8.331, 21.556], [7.431, 6.866, 21.299], [0.83, 7.452, 15.54], [3.982, 6.706, 23.055], [4.348, 10.463, 22.241], [1.722, 1.587, 20.247], [6.232, 8.77, 16.502], [8.736, 5.514, 18.685], [8.209, 3.779, 17.796], [2.005, 7.333, 17.624], [0.728, 10.212, 23.268], [5.506, 3.6, 19.01], [7.955, 0.056, 15.239], [1.707, 10.013, 15.859], [5.641, 6.857, 16.366], [0.112, 2.574, 11.312], [6.661, 5.029, 15.462], [2.118, 6.216, 15.853], [1.921, 2.28, 15.5], [9.702, 4.626, 14.116], [6.78, 9.281, 12.648], [9.033, 2.464, 15.8], [3.977, 10.288, 12.204], [6.405, 2.371, 14.703], [1.762, 5.211, 14.251], [3.927, 4.618, 18.11], [4.495, 3.85, 16.192], [0.256, 8.329, 19.28], [8.335, 1.672, 14.104], [7.492, 7.147, 18.533], [5.318, 3.778, 14.652]]}, "structure_after_r2SCAN": {"cell_angstrom": [10.5, 10.5, 29.0], "elements": "O O Si Si Si O O O Si O O Si O O Si O Si O Si Si O O O O O Si O Si O O O O Si O Si Si O O Si O O O O Si O O O O O O Si O O Si O O O O O O Si O Si O Si Si O O O Si Si O O O O O O O Hf O O Hf O Hf O Hf Hf O Hf O Hf Hf O O Hf O O O Hf O O O O O O Hf O O Hf O O Hf O O Hf O Hf O Hf O Hf Hf Hf O Hf O Hf O O O Hf O O O O O O O O O Hf O O Hf O O O Mg Mg O W O O Mg O Mg O O Mg O O Mg O W", "tags": "11100011100110011011101000011110000000100010011110101111001111101011100022111121112122111221121122212221122111211111211112212211121212112211111211111111111111111111", "positions_angstrom": [[10.523, 9.593, 14.03], [9.369, 0.728, 10.63], [0.472, 6.077, 11.034], [5.177, 0.056, 6.921], [10.236, 8.836, 7.306], [8.065, 0.122, 8.62], [5.74, 9.72, 11.092], [3.981, 0.869, 10.422], [9.072, 9.028, 14.752], [1.141, 4.42, 7.7], [4.697, 5.555, 5.74], [0.812, 4.33, 13.366], [9.405, 8.424, 16.258], [2.021, 5.082, 5.335], [1.091, 3.98, 6.134], [1.433, 6.929, 11.961], [1.66, 9.631, 14.175], [6.965, 6.523, 6.883], [9.026, 9.924, 9.719], [4.591, 4.264, 9.33], [0.914, 6.142, 9.482], [5.476, 10.496, 8.484], [7.896, 6.772, 9.224], [4.266, 1.364, 6.521], [8.49, 2.088, 6.891], [3.159, 6.142, 5.866], [2.283, 10.496, 5.55], [5.545, 0.396, 10.049], [0.594, 4.591, 11.737], [4.04, 2.672, 13.675], [3.197, 5.056, 9.56], [9.384, 10.019, 6.51], [2.674, 8.983, 6.064], [4.204, 9.258, 6.641], [2.622, 1.268, 6.534], [8.585, 3.684, 6.547], [8.774, 4.814, 7.727], [2.877, 6.382, 7.453], [2.886, 1.704, 9.465], [6.706, 0.15, 6.314], [2.934, 7.616, 5.182], [1.292, 8.655, 6.895], [1.704, 2.228, 10.333], [8.154, 0.487, 7.042], [1.854, 2.555, 5.955], [8.312, 8.82, 10.719], [4.031, 2.797, 8.959], [2.339, 4.697, 17.01], [5.394, 4.686, 10.678], [9.471, 7.399, 7.114], [8.016, 1.424, 11.422], [7.084, 4.106, 5.956], [6.74, 6.809, 11.606], [2.546, 2.029, 13.914], [8.804, 2.662, 12.087], [3.053, 8.882, 11.129], [10.009, 3.853, 5.701], [5.543, 4.683, 8.104], [2.43, 0.449, 13.404], [9.434, 6.489, 11.265], [8.092, 7.185, 10.748], [5.653, 4.852, 13.196], [2.831, 7.713, 12.128], [2.164, 1.002, 8.093], [5.441, 5.791, 11.871], [2.068, 5.464, 8.516], [1.291, 2.756, 13.131], [6.704, 1.556, 10.424], [7.702, 0.464, 12.646], [8.352, 6.4, 7.746], [6.032, 5.204, 6.63], [10.206, 9.215, 8.887], [9.771, 3.024, 22.099], [2.266, 9.885, 21.48], [6.037, 8.982, 19.016], [9.814, 1.346, 19.946], [4.109, 6.653, 12.161], [3.001, 4.755, 19.728], [3.708, 8.285, 21.929], [4.07, 6.459, 15.457], [7.305, 0.706, 17.792], [0.845, 8.575, 17.123], [10.35, 8.368, 23.744], [6.377, 3.478, 20.896], [2.296, 1.29, 23.405], [3.477, 1.248, 21.742], [7.964, 8.989, 18.073], [5.397, 5.39, 20.911], [2.529, 1.066, 17.052], [4.525, 3.067, 21.895], [9.083, 1.106, 21.895], [0.703, -0.199, 19.773], [0.808, 2.095, 17.876], [7.207, 4.441, 22.64], [6.363, 10.031, 20.836], [9.754, 5.586, 16.818], [10.162, 6.718, 21.858], [7.609, 7.432, 23.67], [6.333, 6.305, 22.719], [5.348, 9.765, 13.826], [10.276, 9.86, 21.604], [1.901, 3.24, 21.606], [2.377, 8.336, 23.559], [7.199, 1.652, 21.144], [1.996, 9.993, 18.205], [1.022, 6.611, 23.319], [2.12, 6.5, 21.62], [4.931, 0.854, 19.984], [5.908, 7.011, 19.575], [3.699, 7.587, 20.017], [2.289, 4.716, 23.628], [8.838, 4.252, 15.755], [0.365, 4.983, 19.551], [8.195, 8.208, 13.726], [9.275, 1.636, 17.696], [2.595, 8.432, 13.616], [9.116, 4.928, 21.86], [5.222, 6.066, 18.015], [5.448, 1.566, 18.291], [8.255, 9.191, 20.028], [1.975, 6.631, 19.484], [3.42, 4.861, 21.92], [0.908, 3.073, 23.3], [3.412, 2.469, 18.264], [8.779, 8.228, 22.265], [10.292, 1.108, 23.587], [6.112, 10.22, 15.5], [8.177, 4.255, 20.188], [4.598, 0.651, 16.638], [7.776, 10.022, 22.263], [1.697, 3.168, 19.424], [10.312, 4.899, 23.64], [9.89, 10.138, 17.968], [5.793, 8.076, 21.482], [7.794, 6.621, 21.224], [1.118, 7.276, 15.479], [4.338, 6.452, 22.98], [4.704, 10.209, 22.167], [2.063, 1.338, 20.17], [6.496, 8.555, 16.428], [9.061, 5.309, 18.648], [8.553, 3.558, 17.766], [2.313, 7.132, 17.552], [1.084, 9.958, 23.193], [5.824, 3.366, 18.942], [8.173, -0.122, 15.181], [1.874, 9.878, 15.772], [5.907, 6.652, 16.291], [0.154, 2.498, 11.312], [6.902, 4.815, 15.421], [2.396, 6.028, 15.822], [2.178, 2.116, 15.443], [9.921, 4.471, 14.109], [6.912, 9.189, 12.58], [9.298, 2.253, 15.741], [4.073, 10.126, 12.189], [6.604, 2.183, 14.657], [1.996, 5.056, 14.198], [4.234, 4.389, 18.053], [4.717, 3.644, 16.137], [0.568, 8.084, 19.207], [8.518, 1.502, 14.078], [7.794, 6.926, 18.454], [5.531, 3.601, 14.599]]}, "run_times": ["melt and quench of 2 cells with the learned potential PET-MAD, 64 runs (164 atoms): 1,999 to 5,488 s each on 4 vCPUs (AMD EPYC, Intel Xeon).", "r²SCAN relaxation, 128 runs (164 atoms): 104 to 896 s each on 16 vCPUs (AMD EPYC, Intel Xeon).", "HSE06 single point, 4 runs (164 atoms): 408 to 715 s each on 16 vCPUs (AMD EPYC, Intel Xeon)."]}